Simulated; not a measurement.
{"formula": "BiFeVO5", "space_group": "P-1", "property": "band gap", "method": {"name": "HSE06, without phonons or spin–orbit coupling, but for the values that name the coupling", "program": "dft", "known_error": "In our tests on 44 magnetic insulators of 3d metals, HSE06 missed the measured gap, mostly an edge of absorption, by 0.7 eV on average, and was usually too wide."}, "notes": ["Whether the gap is direct is judged in the zone of the magnetic cell, which is twice as large as the crystal's primitive cell and folds its bands.", "That is with the moments along c, and is only an estimate, since a magnet's band edges may be other states in the two methods.", "The remaining notes are on the crystal's structure and ground state.", "r²SCAN+U can choose the wrong magnetic order, or give one to a crystal that really has none."], "structure": {"cell": {"a": 5.26, "b": 6.953, "c": 6.965, "alpha": 109.37, "beta": 108.09, "gamma": 96.9}, "sites": [["Bi", "2i", 0.0951, 0.2581, 0.0282], ["Fe", "2i", 0.3283, 0.8682, 0.733], ["V", "2i", 0.3423, 0.3152, 0.612], ["O", "2i", 0.0812, 0.2775, 0.3674], ["O", "2i", 0.2296, 0.1567, 0.7318], ["O", "2i", 0.2705, 0.0067, 0.0584], ["O", "2i", 0.3765, 0.7442, 0.4307], ["O", "2i", 0.4333, 0.578, 0.787]], "relaxed_in": "r²SCAN+U (U = 2.5 eV on Fe and 1 eV on V)", "starting_structure": "a calculated one from the Open Quantum Materials Database"}, "values": {"band_gap_eV": 2.16, "gap_type": "indirect", "least_direct_gap_eV": 2.23, "band_gap_with_spin_orbit_eV": 2.11, "sizes_of_the_largest_moments_within_atomic_spheres_μB": {"Fe": 3.43}}, "ground_state": {"method": "r²SCAN+U", "program": "dft", "energy_above_hull_meV_per_atom": 0, "band_gap_eV": 1.62, "band_gap_with_spin_orbit_eV": 1.56, "magnetic_order": "antiferromagnetic"}, "notes_on_the_results": {"notes": ["The gap with spin–orbit coupling is HSE06's, less the 0.05 eV that the coupling takes from the gap in r²SCAN+U on this structure."]}, "run_times": {"this_property": ["HSE06 single point with band energies (32 atoms, 18 k-points, bands at 7 k-points, spin-polarised): 2.1 min on 16 vCPUs (AMD EPYC)."]}}